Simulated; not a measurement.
{"formula": "Sc3Ni2Zn3", "space_group": "P-62m", "property": "orbital make-up of the electronic states", "method": {"name": "r²SCAN, with Löwdin's projections of the states", "program": "our DFT code", "known_error": "In our tests on 61 crystals, our DFT code and VASP agreed within 0.05 eV on a centre and 1 point on a share nine times in ten, but another choice of orbitals often changes a share by 10 to 60% of itself, and typically moves a centre by 0.1 eV, or by 0.3 for an early metal's d and 0.7 for a metal's p."}, "notes": ["Our DFT code projects the states on free atoms' orbitals, made orthogonal by Löwdin's method, and our own script averages over energy, so counts and shares are approximate.", "A shell's centre is the mean energy of the middle 80% of its filled states, over all its element's atoms, and its marks are the means around their 10% and 90% points. Its count includes its share of the bonds, so a formally empty shell has one too.", "In our tests against measurement (in arXiv:1505.05245 and arXiv:2007.11150), r²SCAN put the d states of Zn and Cd 1.6 to 3.2 eV too high.", "Energies are from the Fermi level, and states are counted down to −12 eV, or −17 for Sc 3d and Zn 3d. A shell may have gaps between its marks, so its centre is a mean and needn't be a level. Weight in a distant band can pull a mark far out, and the centre too.", "Densities of states are of both spins, and are converged to about 5%, except beside narrow peaks and in dips. Those at the Fermi level are averaged over about 0.1 eV, so beside a steep edge they take in its tail.", "The rest of the states lies in shells that aren't named, such as most elements' outer s, or in no orbital, as between the atoms. Most metals' empty p shells aren't projected on, so their neighbours' counts and shares take in part of that weight.", "The d shell of Sc is wide enough to take in part of the neighbours' states, so its weight in the filled states and at the Fermi level can be too high."], "structure": {"cell": {"a": 6.737, "c": 3.35}, "sites": [["Sc", "3f", 0.4157, 0, 0], ["Ni", "2d", "1/3", "2/3", 0.5], ["Zn", "3g", 0.7686, 0, 0.5]], "relaxed_in": "r²SCAN", "starting_structure": "a calculated one from the Alexandria database"}, "values": {"filled_shells": {"Sc 3d": {"electrons_per_atom": 2.1, "centre_eV": -1.97, "lower_mark_eV": -4.6, "upper_mark_eV": -0.3}, "Ni 3d": {"electrons_per_atom": 8.9, "centre_eV": -2.16, "lower_mark_eV": -2.9, "upper_mark_eV": -1.3}, "Zn 3d": {"electrons_per_atom": 10.0, "centre_eV": -7.33, "lower_mark_eV": -7.6, "upper_mark_eV": -7.1}}, "states_at_the_fermi_level_per_eV_per_atom": 0.64, "mean_states_per_eV_per_atom_in_ranges_from_the_fermi_level": {"−1.5 to 0 eV": 0.58, "−0.3 to 0 eV": 0.52, "0 to 0.3 eV": 0.65, "0 to 1.5 eV": 0.7}, "shares_at_the_fermi_level_percent": {"Sc 3d": 53, "Ni 3d": 12, "Zn 3d": 1, "the rest": 34}, "states_at_the_fermi_level_per_eV_per_atom_of_its_element": {"Sc 3d": 0.91, "Ni 3d": 0.31, "Zn 3d": 0.009}}, "ground_state": {"method": "r²SCAN", "program": "our DFT code", "energy_above_hull_meV_per_atom": 45, "magnetic_order": "none"}, "notes_on_the_results": {"notes": ["Within 1.5 eV of the Fermi level the density of states, per eV and atom and averaged over about 0.1 eV, is highest (0.91) at +1.30 eV. Within 1.5 eV of the Fermi level it is lowest (0.43) at −0.80 eV."]}, "run_times": {"this_property": ["Our DFT code, r²SCAN single point with density of states (8 atoms, 396 k-points, 2,420-point k-mesh for the density of states): 65 s on 4 vCPUs (AMD EPYC)."]}}